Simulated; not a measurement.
{"formula": "Cs4CeO4", "space_group": "C2/m", "property": "effective masses", "method": {"name": "r²SCAN+rVV10 without spin–orbit coupling or phonons, as the bare bands' conductivity masses, averaged over each edge's carriers at 300 K", "program": "The DFT code and BoltzTraP2 26.3.1"}, "notes": ["A carrier's mass is the harmonic mean over directions.", "The distance to the next band is the least at one k-point, among the states within 0.1 eV of the edge.", "A density-of-states mass gives the effective density of states at 300 K, and can lie under the conductivity mass where a band isn't parabolic.", "Values are capped at 50 mₑ. A heavier mass is only rough, and the interpolation's noise can make it far too light.", "Coordinates of k are in the reciprocal axes of the conventional cell.", "The remaining notes are on the crystal's structure and ground state.", "The gap in r²SCAN+rVV10 is typically 20 to 30% too narrow, by our tests."], "caution": "Some of these results are doubtful; see the notes after them.", "values": {"electron_mass_mₑ": 20, "electron_masses_by_direction_mₑ": {"along b": 9.8, "at 17° from [101]": 27, "at 3° from [10−1]": "over 50"}, "electron_density_of_states_mass_mₑ": 11, "effective_density_of_conduction_states_at_300_K_per_cm3": 8.6e+20, "conduction_bottom_at": "zone-boundary point k = (1, 0, −0.5)", "distance_to_the_next_conduction_band_eV": 0.07, "hole_mass_mₑ": 3.1, "hole_masses_by_direction_mₑ": {"at 13° from the normal to the ab plane": 1.2, "along b": 15, "at 13° from a": 28}, "hole_density_of_states_mass_mₑ": 6.8, "effective_density_of_valence_states_at_300_K_per_cm3": 4.4e+20, "valence_top_at": "zone-boundary point k = (0, 0, 0.5)", "distance_to_the_next_valence_band_eV": 0.15}, "structure": {"cell": {"a": 13.613, "b": 3.752, "c": 9.949, "beta": 121.12}, "sites": [["Cs", "4i", 0.2045, 0, 0.8049], ["Cs", "4i", 0.4012, 0, 0.6102], ["Ce", "2a", 0, 0, 0], ["O", "4i", 0.1514, 0, 0.2378], ["O", "4i", 0.4273, 0, 0.0682]], "relaxed_in": "r²SCAN+rVV10", "starting_structure": "a calculated one from the Alexandria database"}, "ground_state": {"method": "r²SCAN+rVV10", "program": "dft", "energy_above_hull_meV_per_atom": 0, "magnetic_order": "none"}, "notes_on_the_results": {"notes": ["Electrons, whose edge lies at the zone-boundary point k = (1, 0, −0.5): 9.83 mₑ along b, 27.1 at 17° from [101] and 100 at 3° from [10−1], with a harmonic mean of 20.2. Their density-of-states mass, with all bands and valleys, is 10.5 mₑ. At the edge's own wavevector, the next band lies 0.20 eV higher. Among the states within 0.1 eV of the edge, that vertical distance falls to about 0.07 eV.", "HSE06 puts the conduction bottom at Γ, so the electrons' masses may differ from these.", "The conduction band may be cerium's 4f, which r²SCAN misplaces.", "The remaining notes are on the crystal's structure and ground state.", "The crystal's strongest bonds, judged by their lengths, formed layers before its relaxation, and now form a three-dimensional network."], "on_the_method": {"known_error": "We have no test on bands as narrow as its electrons' and holes', whose masses depend strongly on the functional, and whose real carriers often hop as small polarons."}}, "run_times": {"this_property": ["r²SCAN+rVV10 single point with band energies, 5 runs (9 atoms, 48 k-points): from 6 s (bands at 69 k-points) to 15 s (bands at 296 k-points) on 16 vCPUs (Intel Xeon), summing to 55 s.", "BoltzTraP2, band interpolation and Boltzmann transport (9 atoms, 10 bands, 588 irreducible k-points): 8 s on 4 vCPUs (AMD EPYC).", "Together these used 15 vCPU-minutes."]}}